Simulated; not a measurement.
{"series": "Ions by the loss of H from CNHₙ, in the gas", "what_changes": "the number and places of the hydrogens", "about": "These values are gathered from the members' own records, and the series may have further members that aren't given here. A pair of members is compared in the methods that have both. The methods disagree on it if two put it in opposite orders, each by more than any stated margin, and it's otherwise too close to tell if one is within that margin. Signs are counted likewise. A percentage is null where the mean size is within the margin. Agreement between methods doesn't show that they're right.", "quantities": [{"quantity": "the threshold at 0 K of dissociative attachment, with the electron on what is lost, in eV", "methods_and_checks": ["A threshold is the least energy that an electron has to bring for the parts at rest, with no barrier or resonance calculated, and a negative one means that the step gives out energy. Single points in PySCF, in a triple-zeta basis with diffuse functions (quadruple zeta for CCSD(T)), on ωB97X-D3(BJ) structures, with a shared spin–orbit shift and, unless the value is vertical, zero-point energy. A member may never have been made. Each ion has the lowest form that any start reached. Other isomers weren't searched for, and may lie lower. Thresholds of attachment aren't checked against measurements."], "members": [{"member": "e⁻ + HCN → CN + H⁻", "ωB97M-V": 4.88, "PBE0-D3(BJ)": 4.84, "r²SCAN-D4": 4.63, "B2GP-PLYP-D3(BJ)": 5.0, "CCSD(T)": 4.66}, {"member": "e⁻ + HNC → CN + H⁻", "ωB97M-V": 4.36, "PBE0-D3(BJ)": 4.25, "r²SCAN-D4": 4.01, "B2GP-PLYP-D3(BJ)": 4.35, "CCSD(T)": 4.04}, {"member": "e⁻ + H2CN → HCN + H⁻", "ωB97M-V": 0.38, "PBE0-D3(BJ)": 0.73, "r²SCAN-D4": 0.7, "B2GP-PLYP-D3(BJ)": 0.5, "CCSD(T)": 0.35}, {"member": "e⁻ + HCNH → HCN + H⁻", "ωB97M-V": 0.02, "PBE0-D3(BJ)": 0.39, "r²SCAN-D4": 0.33, "B2GP-PLYP-D3(BJ)": 0.2, "CCSD(T)": -0.01}, {"member": "e⁻ + HCNH → HNC + H⁻", "ωB97M-V": 0.55, "PBE0-D3(BJ)": 0.97, "r²SCAN-D4": 0.95, "B2GP-PLYP-D3(BJ)": 0.85, "CCSD(T)": 0.62}, {"member": "e⁻ + CH2=NH → H2CN + H⁻", "ωB97M-V": 2.93, "PBE0-D3(BJ)": 2.99, "r²SCAN-D4": 2.82, "B2GP-PLYP-D3(BJ)": 3.14, "CCSD(T)": 2.99}, {"member": "e⁻ + CH2=NH → HCNH + H⁻", "ωB97M-V": 3.29, "PBE0-D3(BJ)": 3.34, "r²SCAN-D4": 3.19, "B2GP-PLYP-D3(BJ)": 3.45, "CCSD(T)": 3.34}, {"member": "e⁻ + CH2NH2 → CH2=NH + H⁻", "ωB97M-V": 0.86, "PBE0-D3(BJ)": 1.16, "r²SCAN-D4": 1.12, "B2GP-PLYP-D3(BJ)": 1.08, "CCSD(T)": 0.82}, {"member": "e⁻ + CH2NH2 → NH2CH + H⁻", "ωB97M-V": 2.31, "PBE0-D3(BJ)": 2.67, "r²SCAN-D4": 2.66, "B2GP-PLYP-D3(BJ)": 2.63, "CCSD(T)": 2.36}, {"member": "e⁻ + NHMe → CH2=NH + H⁻", "ωB97M-V": 0.56, "PBE0-D3(BJ)": 0.87, "r²SCAN-D4": 0.85, "B2GP-PLYP-D3(BJ)": 0.78, "CCSD(T)": 0.55}, {"member": "e⁻ + NHMe → NMe + H⁻", "ωB97M-V": 2.81, "PBE0-D3(BJ)": 2.92, "r²SCAN-D4": 2.82, "B2GP-PLYP-D3(BJ)": 3.0, "CCSD(T)": 2.86}, {"member": "e⁻ + MeNH2 → CH2NH2 + H⁻", "ωB97M-V": 3.13, "PBE0-D3(BJ)": 3.17, "r²SCAN-D4": 3.02, "B2GP-PLYP-D3(BJ)": 3.32, "CCSD(T)": 3.22}, {"member": "e⁻ + MeNH2 → NHMe + H⁻", "ωB97M-V": 3.42, "PBE0-D3(BJ)": 3.46, "r²SCAN-D4": 3.29, "B2GP-PLYP-D3(BJ)": 3.61, "CCSD(T)": 3.49}], "agreement": {"margin": 0.05, "all methods": {"on_each_member's_sign": {"agree": 12, "disagree": 0, "too_close_to_tell": 1}, "on_each_pair's_order": {"agree": 76, "disagree": 0, "too_close_to_tell": 2}}, "PBE0-D3(BJ) against ωB97M-V": {"on_each_member's_sign": {"agree": 12, "disagree": 0, "too_close_to_tell": 1}, "on_each_pair's_order": {"agree": 77, "disagree": 0, "too_close_to_tell": 1}, "mean_difference": 0.174, "mean_absolute_difference_as_percent_of_the_mean_size": 8.7, "mean_absolute_difference_in_changes_between_members_as_percent_of_their_mean_size": 11.1}, "r²SCAN-D4 against ωB97M-V": {"on_each_member's_sign": {"agree": 12, "disagree": 0, "too_close_to_tell": 1}, "on_each_pair's_order": {"agree": 76, "disagree": 0, "too_close_to_tell": 2}, "mean_difference": 0.0685, "mean_absolute_difference_as_percent_of_the_mean_size": 10.1, "mean_absolute_difference_in_changes_between_members_as_percent_of_their_mean_size": 15.9}, "B2GP-PLYP-D3(BJ) against ωB97M-V": {"on_each_member's_sign": {"agree": 12, "disagree": 0, "too_close_to_tell": 1}, "on_each_pair's_order": {"agree": 77, "disagree": 0, "too_close_to_tell": 1}, "mean_difference": 0.185, "mean_absolute_difference_as_percent_of_the_mean_size": 8.2, "mean_absolute_difference_in_changes_between_members_as_percent_of_their_mean_size": 4.8}, "CCSD(T) against ωB97M-V": {"on_each_member's_sign": {"agree": 12, "disagree": 0, "too_close_to_tell": 1}, "on_each_pair's_order": {"agree": 77, "disagree": 0, "too_close_to_tell": 1}, "mean_difference": -0.0162, "mean_absolute_difference_as_percent_of_the_mean_size": 3.7, "mean_absolute_difference_in_changes_between_members_as_percent_of_their_mean_size": 6.6}}}, {"quantity": "the threshold at 0 K of dissociative ionisation, in eV", "methods_and_checks": ["A threshold is the least energy that an electron has to bring for the parts at rest, with no barrier or resonance calculated, and a negative one means that the step gives out energy. Single points in PySCF, in a triple-zeta basis with diffuse functions (quadruple zeta for CCSD(T)), on ωB97X-D3(BJ) structures, with a shared spin–orbit shift and, unless the value is vertical, zero-point energy. A member may never have been made. Each ion has the lowest form that any start reached. Other isomers weren't searched for, and may lie lower. The check that follows covers only the members that are marked as within it. On 16 measured thresholds of dissociative ionisation (of halomethanes, three hydrides and three carbonyls), ωB97M-V is off by a mean of 0.25 eV (2.1%), which passes the limit of 3% that was set beforehand, as do its trends."], "members": [{"member": "e⁻ + HCN → CN⁺ + H + 2 e⁻", "note": "It's within the check.", "ωB97M-V": 19.48, "PBE0-D3(BJ)": 19.32, "r²SCAN-D4": 19.21, "B2GP-PLYP-D3(BJ)": 19.52, "CCSD(T)": 19.38}, {"member": "e⁻ + HNC → CN⁺ + H + 2 e⁻", "note": "It's within the check.", "ωB97M-V": 18.96, "PBE0-D3(BJ)": 18.74, "r²SCAN-D4": 18.59, "B2GP-PLYP-D3(BJ)": 18.86, "CCSD(T)": 18.75}, {"member": "e⁻ + H2CN → HCN⁺ + H + 2 e⁻", "ωB97M-V": 14.52, "PBE0-D3(BJ)": 14.71, "r²SCAN-D4": 14.75, "B2GP-PLYP-D3(BJ)": 14.54, "CCSD(T)": 14.61}, {"member": "e⁻ + HCNH → HCN⁺ + H + 2 e⁻", "ωB97M-V": 14.16, "PBE0-D3(BJ)": 14.36, "r²SCAN-D4": 14.38, "B2GP-PLYP-D3(BJ)": 14.23, "CCSD(T)": 14.26}, {"member": "e⁻ + HCNH → HNC⁺ + H + 2 e⁻", "ωB97M-V": 13.51, "PBE0-D3(BJ)": 13.52, "r²SCAN-D4": 13.5, "B2GP-PLYP-D3(BJ)": 13.4, "CCSD(T)": 13.36}, {"member": "e⁻ + CH2=NH → H2CN⁺ (rearranged) + H + 2 e⁻", "note": "H2CN⁺ has 1 stretched or broken C–H bond (2.15 Å) and 1 new N–H contact at a bonding distance (1.02 Å). So this value isn't comparable with an intact ion's.", "ωB97M-V": 11.09, "PBE0-D3(BJ)": 11.17, "r²SCAN-D4": 11.17, "B2GP-PLYP-D3(BJ)": 10.98, "CCSD(T)": 11.08}, {"member": "e⁻ + CH2=NH → HCNH⁺ + H + 2 e⁻", "note": "It's within the check.", "ωB97M-V": 11.09, "PBE0-D3(BJ)": 11.17, "r²SCAN-D4": 11.17, "B2GP-PLYP-D3(BJ)": 10.98, "CCSD(T)": 11.08}, {"member": "e⁻ + CH2NH2 → CH2=NH⁺ + H + 2 e⁻", "ωB97M-V": 11.43, "PBE0-D3(BJ)": 11.44, "r²SCAN-D4": 11.41, "B2GP-PLYP-D3(BJ)": 11.41, "CCSD(T)": 11.45}, {"member": "e⁻ + CH2NH2 → NH2CH⁺ + H + 2 e⁻", "ωB97M-V": 11.3, "PBE0-D3(BJ)": 11.29, "r²SCAN-D4": 11.28, "B2GP-PLYP-D3(BJ)": 11.22, "CCSD(T)": 11.28}, {"member": "e⁻ + NHMe → CH2=NH⁺ + H + 2 e⁻", "ωB97M-V": 11.14, "PBE0-D3(BJ)": 11.15, "r²SCAN-D4": 11.14, "B2GP-PLYP-D3(BJ)": 11.12, "CCSD(T)": 11.18}, {"member": "e⁻ + NHMe → NMe⁺ (rearranged) + H + 2 e⁻", "note": "NMe⁺ has 1 stretched or broken C–H bond (2.18 Å) and 1 new N–H contact at a bonding distance (1.02 Å). So this value isn't comparable with an intact ion's.", "ωB97M-V": 11.14, "PBE0-D3(BJ)": 11.15, "r²SCAN-D4": 11.14, "B2GP-PLYP-D3(BJ)": 11.12, "CCSD(T)": 11.18}, {"member": "e⁻ + MeNH2 → CH2NH2⁺ + H + 2 e⁻", "note": "It's within the check.", "ωB97M-V": 10.13, "PBE0-D3(BJ)": 10.14, "r²SCAN-D4": 10.16, "B2GP-PLYP-D3(BJ)": 10.08, "CCSD(T)": 10.16}, {"member": "e⁻ + MeNH2 → NHMe⁺ (rearranged) + H + 2 e⁻", "note": "NHMe⁺ has 1 stretched or broken C–H bond (2.00 Å) and 1 new N–H contact at a bonding distance (1.02 Å). So this value isn't comparable with an intact ion's.", "ωB97M-V": 10.13, "PBE0-D3(BJ)": 10.14, "r²SCAN-D4": 10.16, "B2GP-PLYP-D3(BJ)": 10.08, "CCSD(T)": 10.16}], "agreement": {"margin": 0.05, "all methods": {"on_each_member's_sign": {"agree": 13, "disagree": 0}, "on_each_pair's_order": {"agree": 71, "disagree": 0, "too_close_to_tell": 7}}, "PBE0-D3(BJ) against ωB97M-V": {"on_each_member's_sign": {"agree": 13, "disagree": 0}, "on_each_pair's_order": {"agree": 71, "disagree": 0, "too_close_to_tell": 7}, "mean_difference": 0.0169, "mean_absolute_difference_as_percent_of_the_mean_size": 0.6, "mean_absolute_difference_in_changes_between_members_as_percent_of_their_mean_size": 3.8}, "r²SCAN-D4 against ωB97M-V": {"on_each_member's_sign": {"agree": 13, "disagree": 0}, "on_each_pair's_order": {"agree": 71, "disagree": 0, "too_close_to_tell": 7}, "mean_difference": -0.00154, "mean_absolute_difference_as_percent_of_the_mean_size": 0.8, "mean_absolute_difference_in_changes_between_members_as_percent_of_their_mean_size": 5.4}, "B2GP-PLYP-D3(BJ) against ωB97M-V": {"on_each_member's_sign": {"agree": 13, "disagree": 0}, "on_each_pair's_order": {"agree": 71, "disagree": 0, "too_close_to_tell": 7}, "mean_difference": -0.0415, "mean_absolute_difference_as_percent_of_the_mean_size": 0.5, "mean_absolute_difference_in_changes_between_members_as_percent_of_their_mean_size": 2.1}, "CCSD(T) against ωB97M-V": {"on_each_member's_sign": {"agree": 13, "disagree": 0}, "on_each_pair's_order": {"agree": 71, "disagree": 0, "too_close_to_tell": 7}, "mean_difference": -0.0115, "mean_absolute_difference_as_percent_of_the_mean_size": 0.5, "mean_absolute_difference_in_changes_between_members_as_percent_of_their_mean_size": 3.1}}}, {"quantity": "the threshold at 0 K of dissociative attachment, with the electron on what remains, in eV", "methods_and_checks": ["A threshold is the least energy that an electron has to bring for the parts at rest, with no barrier or resonance calculated, and a negative one means that the step gives out energy. Single points in PySCF, in a triple-zeta basis with diffuse functions (quadruple zeta for CCSD(T)), on ωB97X-D3(BJ) structures, with a shared spin–orbit shift and, unless the value is vertical, zero-point energy. A member may never have been made. Each ion has the lowest form that any start reached. Other isomers weren't searched for, and may lie lower. Thresholds of attachment aren't checked against measurements."], "members": [{"member": "e⁻ + HCN → CN⁻ + H", "ωB97M-V": 1.46, "PBE0-D3(BJ)": 1.53, "r²SCAN-D4": 1.53, "B2GP-PLYP-D3(BJ)": 1.51, "CCSD(T)": 1.53}, {"member": "e⁻ + HNC → CN⁻ + H", "ωB97M-V": 0.94, "PBE0-D3(BJ)": 0.95, "r²SCAN-D4": 0.91, "B2GP-PLYP-D3(BJ)": 0.86, "CCSD(T)": 0.9}, {"member": "e⁻ + CH2=NH → H2CN⁻ + H", "ωB97M-V": 3.2, "PBE0-D3(BJ)": 3.17, "r²SCAN-D4": 3.12, "B2GP-PLYP-D3(BJ)": 3.16, "CCSD(T)": 3.22}, {"member": "e⁻ + CH2=NH → HCNH⁻ + H", "ωB97M-V": 3.63, "PBE0-D3(BJ)": 3.68, "r²SCAN-D4": 3.67, "B2GP-PLYP-D3(BJ)": 3.68, "CCSD(T)": 3.67}, {"member": "e⁻ + MeNH2 → CH2NH2⁻ + H", "ωB97M-V": 4.44, "PBE0-D3(BJ)": 4.46, "r²SCAN-D4": 4.44, "B2GP-PLYP-D3(BJ)": 4.46, "CCSD(T)": 4.44}, {"member": "e⁻ + MeNH2 → NHMe⁻ + H", "ωB97M-V": 3.8, "PBE0-D3(BJ)": 3.78, "r²SCAN-D4": 3.72, "B2GP-PLYP-D3(BJ)": 3.76, "CCSD(T)": 3.77}], "agreement": {"margin": 0.05, "all methods": {"on_each_member's_sign": {"agree": 6, "disagree": 0}, "on_each_pair's_order": {"agree": 14, "disagree": 0, "too_close_to_tell": 1}}, "PBE0-D3(BJ) against ωB97M-V": {"on_each_member's_sign": {"agree": 6, "disagree": 0}, "on_each_pair's_order": {"agree": 15, "disagree": 0}, "mean_difference": 0.0167, "mean_absolute_difference_as_percent_of_the_mean_size": 1.1, "mean_absolute_difference_in_changes_between_members_as_percent_of_their_mean_size": 2.9}, "r²SCAN-D4 against ωB97M-V": {"on_each_member's_sign": {"agree": 6, "disagree": 0}, "on_each_pair's_order": {"agree": 14, "disagree": 0, "too_close_to_tell": 1}, "mean_difference": -0.0133, "mean_absolute_difference_as_percent_of_the_mean_size": 1.7, "mean_absolute_difference_in_changes_between_members_as_percent_of_their_mean_size": 4.6}, "B2GP-PLYP-D3(BJ) against ωB97M-V": {"on_each_member's_sign": {"agree": 6, "disagree": 0}, "on_each_pair's_order": {"agree": 15, "disagree": 0}, "mean_difference": -0.00667, "mean_absolute_difference_as_percent_of_the_mean_size": 1.6, "mean_absolute_difference_in_changes_between_members_as_percent_of_their_mean_size": 3.9}, "CCSD(T) against ωB97M-V": {"on_each_member's_sign": {"agree": 6, "disagree": 0}, "on_each_pair's_order": {"agree": 15, "disagree": 0}, "mean_difference": 0.01, "mean_absolute_difference_as_percent_of_the_mean_size": 1.1, "mean_absolute_difference_in_changes_between_members_as_percent_of_their_mean_size": 3.1}}}]}